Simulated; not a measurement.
{"formula": "SrCa3Zn", "space_group": "Cm", "property": "plasma frequency and Fermi velocity", "method": {"name": "r²SCAN", "program": "The DFT code and BoltzTraP2 26.3.1", "known_error": "In our tests on 28 metals, its plasma frequencies missed the measured ones by 13% in the median and were mostly too high, most of all in the magnets Fe and FeSn, at 1.7 and 2.6 times the measured."}, "notes": ["BoltzTraP2 interpolated the bands from 1202 irreducible k-points. The sums over the Fermi surface are at 300 K, without spin–orbit coupling. The plasma frequency is Drude's, unscreened. All electrons are taken to have one mean free path λ, which isn't calculated. Correlations that make electrons heavier are left out.", "These are the figures of the magnetic order that is given, and can change much with that order.", "The remaining notes are on the crystal's structure and ground state.", "r²SCAN can give a metal moments that are too large, or that the real one lacks, and can choose the wrong order."], "values": {"plasma_frequency_eV": 2.07, "rms_fermi_velocity_1e5_m_per_s": 3.05, "resistivity_times_mean_free_path_1e-16_ohm_m2": 39.9, "lowest_plasma_frequency_eV": 1.59, "highest_plasma_frequency_eV": 2.41, "resistivity_times_mean_free_path_along_best_axis_1e-16_ohm_m2": 31.2, "resistivity_times_mean_free_path_along_worst_axis_1e-16_ohm_m2": 59.4, "spin_polarisation_of_current_percent": -24}, "structure": {"cell": {"a": 13.712, "b": 4.17, "c": 14.511, "beta": 112.32}, "sites": [["Sr", "2a", 0, 0, 0], ["Sr", "2a", 0.1235, 0, 0.2915], ["Ca", "2a", 0.1271, 0, 0.6213], ["Ca", "2a", 0.2412, 0, 0.8996], ["Ca", "2a", 0.4395, 0, 0.3843], ["Ca", "2a", 0.4689, 0, 0.758], ["Ca", "2a", 0.7786, 0, 0.1423], ["Ca", "2a", 0.8074, 0, 0.5341], ["Zn", "2a", 0.4434, 0, 0.149], ["Zn", "2a", 0.7961, 0, 0.7573]], "relaxed_in": "r²SCAN", "starting_structure": "a calculated one from the Alexandria database"}, "ground_state": {"method": "r²SCAN", "program": "dft", "energy_above_hull_meV_per_atom": 19, "magnetic_order": "ferromagnetic", "kind_of_order_is_decided_in_this_method": false}, "notes_on_the_results": {"notes": ["The plasma frequency is 2.41 eV along b, 2.12 at 14° from [10−1] and 1.59 at 11° from [101], with a root mean square of 2.07.", "The resistivity times λ is 31.2 × 10⁻¹⁶ Ω m² along b, 38.0 at 12° from [10−1] and 59.4 at 9° from [101], with a harmonic mean of 39.9.", "The mean plasma frequency is 1.27 eV for the majority spin and 1.63 eV for the minority spin, which add in squares. In these sums the two spins have 0.25 and 0.43 states per eV and atom, with root-mean-square velocities of 3.09 and 3.02 × 10⁵ m/s. With one relaxation time, the current's spin polarisation is 24%, in favour of the minority spin."]}, "run_times": {"this_property": ["r²SCAN single point with band energies, 8 runs (10 atoms, 240 k-points, spin-polarised): from 2.4 min (bands at 157 k-points) to 3.5 min (bands at 601 k-points) on 16 vCPUs (AMD EPYC), summing to 24 min.", "BoltzTraP2, band interpolation and Boltzmann transport, 4 runs (10 atoms): from 3 s (14 bands, 64 irreducible k-points) to 9 s (16 bands, 1,202 irreducible k-points) on 4 vCPUs (Intel Xeon), summing to 21 s.", "Together these used 6.3 vCPU-hours."]}}